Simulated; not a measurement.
{"formula": "KMgAsSe3", "space_group": "P2_1/m", "property": "spin–orbit splittings at the band edges", "method": {"name": "r²SCAN with spin–orbit coupling", "program": "dft", "known_error": "In our tests on 11 semiconductors with no atom heavier than tellurium, r²SCAN's split-off energies were typically 5% under the measured ones (in Carrier and Wei, arXiv:cond-mat/0403409), while its gaps are usually too narrow, and its spin splittings have had only one test against measurement (Sakano et al., arXiv:1205.3005)."}, "notes": ["The bands, and so the gap, were made self-consistent with spin–orbit coupling, with no atom moved.", "The crystal has an inversion, which with time reversal keeps every level twofold, so no band's spins are split.", "Coordinates of k are in the reciprocal axes of the conventional cell.", "The remaining notes are on the crystal's structure and ground state.", "The gap in r²SCAN+rVV10 is typically 20 to 30% too narrow, by our tests."], "values": {"r²SCAN_gap_without_the_coupling_eV": 1.27, "r²SCAN_gap_with_the_coupling_eV": 1.24, "valence_top_at": "near k = (0, 0.21, 0.25)", "conduction_bottom_at": "zone-boundary point k = (0.5, 0, 0)", "valence_spin_splitting_meV": 0, "valence_spin_splitting_coefficient_α_eV_Å": 0, "conduction_spin_splitting_meV": 0, "conduction_spin_splitting_coefficient_α_eV_Å": 0}, "structure": {"cell": {"a": 8.772, "b": 4.058, "c": 9.771, "beta": 107.93}, "sites": [["K", "2e", 0.2172, 0.25, 0.249], ["As", "2e", 0.6691, 0.25, 0.109], ["Mg", "2e", 0.1005, 0.25, 0.6179], ["Se", "2e", 0.1261, 0.25, 0.8883], ["Se", "2e", 0.5401, 0.25, 0.8539], ["Se", "2e", 0.7917, 0.25, 0.4789]], "relaxed_in": "r²SCAN+rVV10", "starting_structure": "a guess, made by putting other elements into a known structure and scaling its cell"}, "ground_state": {"method": "r²SCAN+rVV10", "program": "dft", "energy_above_hull_meV_per_atom": 66, "magnetic_order": "none"}, "notes_on_the_results": {"notes": ["Without the coupling, neither edge is a threefold level that lies clear of the other bands, so no split-off energy is given."]}, "run_times": {"this_property": ["r²SCAN single point, 2 runs (12 atoms): 18 s (32 k-points) and 21 s (120 k-points) on 4 vCPUs (Intel Xeon).", "r²SCAN single point with band energies (12 atoms, 32 k-points, bands at 87 k-points): 5 s on 16 vCPUs (AMD EPYC).", "r²SCAN single point with band energies (12 atoms, 32 k-points, bands at 36 k-points): 21 s on 4 vCPUs (Intel Xeon).", "r²SCAN+SOC single point with band energies (12 atoms, 32 k-points, with a search for the band edges over many further k-points): 18 s on 16 vCPUs (Intel Xeon).", "Together these used 10 vCPU-minutes."]}}